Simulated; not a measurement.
{"formula": "(H3O)2UF6", "space_group": "C2/m", "property": "band gap", "method": {"name": "HSE06, without phonons or spin–orbit coupling", "program": "dft", "known_error": "We have no test on such magnets, and in our tests on four magnetic dioxides of actinides HSE06 missed the measured gap by 0.3 eV on average."}, "notes": ["Spin–orbit coupling, which is left out, splits a partly filled f shell, and may change this gap markedly.", "Coordinates of k are in the reciprocal axes of the conventional cell.", "The remaining notes are on the crystal's structure and ground state.", "A partly filled 5f shell has several states in r²SCAN, and a calculation can end in one that is up to 0.1 eV per atom above the lowest, with another gap and another ranking of the magnetic orders. An order of the 5f electrons can distort a crystal far more here than it really does: in our tests it strained a cubic one by 3.5%.", "The ground state's moments on uranium are the spins alone, without the orbital moments that spin–orbit coupling brings. The real moments on uranium, and their order, may be quite different, or they may vanish.", "r²SCAN puts the filled 5f levels of uranium too high and the empty ones too low, so the real gap may be much wider than r²SCAN's, as it was by 1.5 to 2 eV in our tests of three dioxides.", "r²SCAN+rVV10 can choose the wrong magnetic order, or give one to a crystal that really has none."], "caution": "Some of these results are doubtful; see the notes after them.", "structure": {"cell": {"a": 11.178, "b": 6.639, "c": 4.736, "beta": 106.59}, "sites": [["U", "2a", 0, 0, 0], ["O", "4i", 0.3681, 0, 0.3134], ["H", "4i", 0.2894, 0, 0.1402], ["H", "8j", 0.1253, 0.3779, 0.5549], ["F", "4i", 0.1783, 0, 0.8907], ["F", "8j", 0.094, 0.2234, 0.3231]], "relaxed_in": "r²SCAN+rVV10", "starting_structure": "a calculated one, made by putting other elements into a structure from the Materials Project or the Crystallography Open Database and relaxing it with the learned potential PET-OMat"}, "values": {"band_gap_eV": 3.7, "gap_type": "direct", "valence_top_at": "zone-boundary point k = (1, 0, 0)", "conduction_bottom_at": "zone-boundary point k = (1, 0, 0)", "least_direct_gap_eV": 3.7, "band_gap_with_spin_orbit_eV": null}, "ground_state": {"method": "r²SCAN+rVV10", "program": "dft", "energy_above_hull_meV_per_atom": 60, "band_gap_eV": 1.42, "band_gap_with_spin_orbit_eV": 1.24, "magnetic_order": "ferromagnetic", "kind_of_order_is_decided_in_this_method": false}, "notes_on_the_results": {"notes": ["Both edges belong to the majority spin.", "The conduction bands are as low at the zone-boundary point k = (1, 0, −0.5), to within 0.01 eV.", "HSE06's state is the lower of two that were found with the d or f orbitals filled differently, by 4 meV per atom.", "HSE06 with spin–orbit coupling isn't set up here for magnets. The change that the coupling makes in r²SCAN+rVV10 would leave a gap of 3.52 eV, but what it does to this partly filled shell there needn't hold in HSE06.", "The remaining notes are on the crystal's structure and ground state.", "The crystal's relaxation began in space group P-3m1 with 15 atoms in the primitive cell, and didn't keep that symmetry.", "The magnetic order is undecided, since the lowest states are too close to rank with confidence."]}, "run_times": {"this_property": ["HSE06 single point with band energies, 2 runs (15 atoms, 48 k-points, bands at 4 k-points, spin-polarised): 3.2 to 4.0 min each on 16 vCPUs (Intel Xeon).", "PBEsol+U single point, 2 runs (15 atoms, 3×3×3 k-mesh, spin-polarised): 11 to 19 s each on 4 vCPUs (Intel Xeon).", "PBEsol+U search for the lowest filling of the orbitals (15 atoms, 3×3×3 k-mesh, spin-polarised, light settings): 66 s on 4 vCPUs (Intel Xeon).", "Together these used 2.0 vCPU-hours."]}}